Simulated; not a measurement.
{"formula": "Sr4SbAsO", "space_group": "I4mm", "property": "piezoelectric response", "method": {"name": "r²SCAN+rVV10, from the Berry phases and stresses of strained cells, the Born charges and the vibrations at Γ, at 0 K, with the response to a field in r²SCAN", "program": "dft", "known_error": "In our tests of r²SCAN on three crystals like wurtzite, d₃₃ was 2 to 20% from the measured one, and a soft crystal's coefficients, or those whose electrons' and atoms' parts largely cancel, can be much further off."}, "notes": ["The coefficients are the independent ones of one domain, in Voigt's notation, with x along a and y in the plane of a and b. e is for a held strain, and d for a free crystal. Both change sign in the inverted crystal.", "The values leave out spin–orbit coupling.", "The remaining notes are on the crystal's structure and ground state.", "The gap in r²SCAN+rVV10 is typically 20 to 30% too narrow, by our tests.", "With spin–orbit coupling a gap in r²SCAN+rVV10 is usually too narrow, so it needn't be nearer the real one than the gap without."], "values": {"largest_longitudinal_e_C_per_m2": 0.74, "largest_longitudinal_d_pC_per_N": 11.7, "largest_shear_d_pC_per_N": 11.4, "size_of_hydrostatic_d_pC_per_N": 5.4, "largest_longitudinal_g_mV_m_per_N": 85.5, "largest_thickness_coupling_k2_percent": 5.3, "largest_shear_thickness_coupling_k2_percent": 2.6, "largest_clamped_film_e31f_C_per_m2": 0.33, "largest_harvesting_figure_GPa": 0.82, "e_C_per_m2": {"e15": 0.0, "e31": -0.09, "e33": 0.74}, "d_pC_per_N": {"d15": -0.1, "d31": -3.1, "d33": 11.7}, "elastic_constants_GPa": {"C11": 98.4, "C12": 24.9, "C13": 25.4, "C33": 76.7, "C44": 28.9, "C66": 34.8}}, "structure": {"cell": {"a": 4.871, "c": 17.063}, "sites": [["Sr", "2a", 0, 0, 0], ["Sr", "2a", 0, 0, 0.3498], ["Sr", "4b", 0, 0.5, 0.1608], ["Sb", "2a", 0, 0, 0.8039], ["As", "2a", 0, 0, 0.5317], ["O", "2a", 0, 0, 0.1465]], "relaxed_in": "r²SCAN+rVV10", "starting_structure": "a calculated one, made by putting other elements into a structure from the Materials Project or the Crystallography Open Database and relaxing it with the learned potential PET-OMat"}, "ground_state": {"method": "r²SCAN+rVV10", "program": "dft", "energy_above_hull_meV_per_atom": 0, "magnetic_order": "none"}, "notes_on_the_results": {"notes": ["The longitudinal e is largest in size along c, at +0.74 C/m². Of that, −0.11 comes from the electrons with the atoms held, and +0.85 from the atoms' shifts.", "A plate's most nearly longitudinal thickness vibration has a coupling k² of up to 5.3%, with the plate's normal along c. Along it, the static permittivity with the cell held is 14.4, and the stiffness against stretching is 77 GPa. A shear thickness vibration's k² is up to 2.6%, with the normal along (x, y, z) = (0.55, 0.00, 0.84). Its motion is along (x, y, z) = (0.80, 0.00, −0.60), with an e of 0.34 C/m² in size and a stiffness at zero field of 30.4 GPa. The static permittivity along that normal is 16.2.", "In a film that its substrate holds in the plane, the transverse coefficient e₃₁,f, which is the charge on its faces for a stretch in the plane, is up to 0.33 C/m² in size, with the film's normal along c. With that normal, e₃₁,f is −0.33 C/m² for any stretch in the plane. Of the −0.33, +0.10 comes from the electrons with the atoms held, and −0.43 from the atoms' shifts. The harvesting figure e₃₁,f²/ε is up to 0.82 GPa, with the normal along c, where the film's relative permittivity is 15.2.", "In size, the largest longitudinal d is 11.7 pC/N, along c. The largest voltage coefficient g of a plate with electrodes on its faces, which is d over the free crystal's permittivity, both along its normal, is 85.5 mV m/N, along c. The largest shear coefficient of any cut is 11.4 pC/N in size, with the field along any direction 35° from c, and the shear in a plane that contains the field. The hydrostatic coefficient, which is the polarisation that an equal pressure on all sides gives, is 5.4 pC/N in size. For a field along the polar axis, in whichever sense gives the larger result, the least of the three principal strain coefficients is −3.1 pC/N."]}, "run_times": {"this_property": ["r²SCAN+rVV10 finite-difference Γ-point phonons with their ground state (7 atoms, 72 k-points): 43 s on 16 vCPUs (AMD EPYC).", "r²SCAN DFPT permittivity and Born charges with their ground state (7 atoms, 72 k-points, 486-point k-mesh for the density and further k-points of its own for the field's response): 2.5 min on 4 vCPUs (AMD EPYC).", "r²SCAN+rVV10 single point with Berry-phase polarisation, 3 runs (7 atoms, 7×7×7 k-mesh): 18 to 27 s each on 4 vCPUs (AMD EPYC), summing to 70 s.", "r²SCAN+rVV10 single point with Berry-phase polarisation, 2 runs (7 atoms, 7×7×7 k-mesh): 12 to 13 s each on 16 vCPUs (AMD EPYC).", "Together these used 33 vCPU-minutes."]}}